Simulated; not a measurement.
{"formula": "ScRh3Si2", "space_group": "Imma", "property": "relaxed structure and formation energy", "method": {"name": "r²SCAN", "program": "dft", "known_error": "On alloys and other crystals with few anions or none in our tests, it missed measured formation enthalpies by 0.05 eV per atom and volumes by 1.5% on average. Its competing phases and elements may have used any of our builds. Put on one zero, their energies agreed within 0.13 meV per atom in nine of ten, but about one magnetic run in fifty ended in another state."}, "notes": ["A learned potential took the relaxation's first steps, and DFT finished it. No distortion of lower symmetry was looked for, except any that an order of spins or orbitals brings, so the crystal may be unstable against one.", "The hull is built from a list of measured and predicted phases of these elements, in the same method. Most of those were relaxed by a learned potential and then loosely by DFT, which in a few left the potential's cell as it was.", "In our tests the cohesive energies of 22 transition metals missed by 0.4 eV per atom on average, and a compound carries its elements' errors in proportion.", "The states at the Fermi level are averaged over about 0.1 eV.", "A label such as Rh1 counts that element's sites, in the structure's order.", "The formation energy is relative to hcp Sc (ferromagnetic in r²SCAN, unlike the real metal; the moments lower that metal by about 40 meV per Sc atom), fcc Rh and diamond Si.", "Our list of phases has no other structure of this formula, so none was compared."], "structure": {"cell": {"a": 7.087, "b": 9.39, "c": 5.476}, "sites": [["Sc", "4e", 0, 0.25, 0.6789], ["Rh", "4c", 0.25, 0.25, 0.25], ["Rh", "8f", 0.2895, 0, 0], ["Si", "8h", 0, 0.078, 0.188]], "relaxed_in": "r²SCAN", "before_relaxation": {"source": "a calculated one, made by putting other elements into a structure from the Materials Project or the Crystallography Open Database and relaxing it with the learned potential PET-OMat", "space_group": "Imma", "cell": {"a": 7.134, "b": 9.484, "c": 5.482}, "sites": [["Sc", "4e", 0, 0.25, 0.6928], ["Rh", "4c", 0.25, 0.25, 0.25], ["Rh", "8f", 0.2891, 0, 0], ["Si", "8h", 0, 0.0791, 0.1893]]}}, "values": {"formation_energy_eV_per_atom": -1.02, "energy_above_hull_meV_per_atom": 35, "cohesive_energy_eV_per_atom": 5.97, "band_gap_eV": 0.0, "states_at_fermi_level_per_eV_per_atom": 0.19, "unenhanced_sommerfeld_coefficient_mJ_per_K2_per_mol_of_atoms": 0.45, "density_g_per_cm3": 7.47, "volume_Å3_per_atom": 15.18, "magnetic_order": "none", "dimensions_of_bonding": 3, "is_polar": false, "nearest_neighbours_Å": {"Rh–Si": 2.38, "Sc–Rh": 2.94}, "neighbours": {"Sc": "12 Rh (6 at 2.94 to 2.95 and 6 at 3.58 to 3.59 Å), 6 Si (2 at 3.14, 2 at 3.16 and 2 at 3.22 Å) and 2 Sc at 3.63 Å", "Rh1": "4 Si at 2.42 Å, 4 Rh at 2.73 Å and 4 Sc (2 at 2.94 and 2 at 3.59 Å) [2 more Rh at 3.54 Å]", "Rh2": "4 Si (2 at 2.38 and 2 at 2.41 Å), 5 Rh (2 at 2.73, 2 at 2.79 and 1 at 2.98 Å) and 4 Sc (2 at 2.95 and 2 at 3.58 Å)", "Si": "6 Rh (2 at 2.38, 2 at 2.41 and 2 at 2.42 Å), 1 Si at 2.53 Å and 3 Sc (1 at 3.14, 1 at 3.16 and 1 at 3.22 Å)"}, "lowest_mixture_of_other_formulas": [{"formula": "Sc4Rh7Si6", "space_group": "Im-3m", "share_of_atoms": 0.405, "formation_energy_eV_per_atom": -1.115, "structure_is_by_analogy": true}, {"formula": "ScRh4Si2", "space_group": "Pnma", "share_of_atoms": 0.333, "formation_energy_eV_per_atom": -1.029, "structure_is_from": "OQMD"}, {"formula": "ScRh6Si4", "space_group": "P-6m2", "share_of_atoms": 0.262, "formation_energy_eV_per_atom": -0.996, "structure_is_from": "OQMD"}], "energy_above_that_mixture_meV_per_atom": 35}, "notes_on_the_results": {"notes": ["The relaxed crystal is itself among the listed phases, one built by analogy with a form of YRh₃Si₂.", "No lower state came from starting with parallel spins.", "It has no gap, as the valence and conduction bands overlap, by at least 0.59 eV."]}, "run_times": {"relaxation_and_ground_state": ["The learned potential PET-MAD, first guess at the structure, which DFT may not use (12 atoms): 11 s on 4 vCPUs (Intel Xeon).", "r²SCAN single point, 4 runs (12 atoms): from 12 s (192 k-points, light settings) to 21 s (192 k-points, spin-polarised, light settings) on 4 vCPUs (AMD EPYC), summing to 67 s.", "r²SCAN single point (12 atoms, 576 k-points): 11 s on 16 vCPUs (AMD EPYC).", "r²SCAN relaxation (12 atoms, 240 k-points, 5 steps): 9 s on 16 vCPUs (AMD EPYC).", "r²SCAN single point with band energies, 2 runs (12 atoms, 288 k-points): 17 s (bands at 188 k-points) and 40 s (bands at 700 k-points) on 16 vCPUs (AMD EPYC).", "r²SCAN single point with band energies, 2 runs (12 atoms, 288 k-points, bands at 21 k-points): 17 to 18 s each on 4 vCPUs (AMD EPYC).", "Together these used 28 vCPU-minutes."]}}